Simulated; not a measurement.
{"formula": "Ho2Ru2O7", "space_group": "Fd-3m", "property": "refractive index and optical absorption", "method": {"name": "r²SCAN by independent particles, moved to HSE06's gap, without excitons, local fields, phonons or spin–orbit coupling", "program": "our DFT code", "known_error": "We have no test on magnets or with 4f electrons held in the core, and in our tests on 54 other crystals with direct gaps over 1.2 eV, it missed the refractive index measured below the gap by 3% on average."}, "notes": ["The onsets share the error of HSE06's gap. In our one test on a magnet of a 4d or 5d metal HSE06's gap was about 2 eV wider than the measured one, and in 44 magnetic insulators of 3d metals it missed by 0.7 eV on average.", "The remaining notes are on the crystal's structure and ground state.", "Ho is calculated as trivalent, with its 4f electrons held in the core, so their moment and levels are left out. Its PAW file is pslibrary's, regenerated with an added f projector that was set by agreement with VASP.", "r²SCAN can choose the wrong magnetic order, or give one to a crystal that really has none."], "caution": "Some of these results are doubtful; see the notes after them.", "values": {"refractive_index_at_long_wavelengths": 2.57, "electronic_permittivity": 6.6, "refractive_index_at_589_nm": 2.88, "abbe_number": null, "onset_of_direct_absorption_at_1_per_μm_eV": 1.86, "onset_above_band_gap_eV": 0.29, "onset_of_direct_absorption_at_10_per_μm_eV": 2.04, "direct_absorption_at_589_nm_per_μm": 9.9, "efficiency_of_an_ideal_solar_cell_0.5_μm_thick_by_direct_absorption_percent": 21.3}, "structure": {"origin_choice": 2, "cell": {"a": 10.108}, "sites": [["Ho", "16c", 0, 0, 0], ["Ru", "16d", 0.5, 0.5, 0.5], ["O", "8a", 0.125, 0.125, 0.125], ["O", "48f", 0.4125, 0.125, 0.125]], "relaxed_in": "r²SCAN", "starting_structure": "a measured one from the Crystallography Open Database"}, "ground_state": {"method": "r²SCAN", "program": "our DFT code", "energy_above_hull_meV_per_atom": 0, "magnetic_order_without_4f_moments": "antiferromagnetic", "kind_of_order_is_decided_in_this_method": false}, "notes_on_the_results": {"notes": ["Every transition is moved up by 1.44 eV, which makes the least direct gap 1.77 eV, as in HSE06. The band gap in HSE06 is 1.57 eV, and without phonons nothing is absorbed between the two.", "The transition across r²SCAN's least direct gap is forbidden or nearly so: its Kane energy 2|p|²/m is under 0.01 eV. The first transition at that point whose mean Kane energy is 1 eV or more lies 2.89 eV higher.", "Some polarisation reaches 1 per μm at 1.84 eV, and at 2.09 eV all of them do, a spread of 0.26 eV.", "Up to 9 eV, the mean ε₂, smoothed, has 5 peaks, of which the lowest in energy and the most prominent are 2.7 at 2.2 eV, 4.4 at 3.5 eV, 6.2 at 4.8 eV and 5.4 at 7.4 eV.", "Light of 589 nm lies above the direct gap, so the index there is the real part of a complex one, which we haven't tested and which can change fast with the wavelength. The mean index doesn't rise from 656 nm to 486, where it is 2.99 and 2.71, so it has no Abbe number.", "Sunlight (AM1.5G) offers 26.7 mA/cm² above the band gap of 1.57 eV, of which a film 500 nm thick on a mirror, with no reflection at its front, absorbs 18.4 by direct transitions. With only the radiative loss of a perfect absorber with that gap, a film's efficiency would be 21.3%. That is as uncertain as the absorption near the edge.", "The shift exceeds the gap that it corrects, so the strength of the absorption near the edge is uncertain. Where that absorption is strong, the index is uncertain too, even at long wavelengths. In a magnet one shift for all transitions is crude, and those within an ion's own shell, which colour many such crystals, are missing. Its magnetic order, with its orbitals, has less symmetry than the given structure, and so adds to any difference between polarisations. Domains, or warmth, would average that part out. The 4f electrons of Ho are held in the core, so every transition from or to them is missing, and the real crystal can absorb light below these onsets.", "The order of its spins splits polarisations that the given structure makes alike, so the spread of the onsets is unsure, and the birefringence may owe something to that order.", "HSE06 can hold up moments and open a false gap in a compound of a 4d or 5d metal that is really a metal, as many ruthenates and molybdates are.", "The remaining notes are on the crystal's structure and ground state.", "The magnetic order is undecided, since the states that were compared may fill their orbitals differently.", "In its magnetic order, a distortion shifts atoms by up to 0.02 Å, which is averaged out in the structure that is given.", "Without a U, the gap in r²SCAN of a compound with moments on an open d shell can be several times too narrow.", "The ground state leaves out spin–orbit coupling, which is strong on Ru, and can change or remove the moments, and with them the order and any gap."]}, "run_times": {"this_property": ["Our DFT code, HSE06 single point with band energies (44 atoms, 18 k-points, bands at 4 k-points, spin-polarised): 10 min on 32 vCPUs (AMD EPYC).", "Our DFT code, r²SCAN single point with independent-particle optics, 2 runs (44 atoms, 72 k-points, spin-polarised): 2.4 min (1 k-point for the optics, 130 empty bands) and 52 min (198 empty bands) on 16 vCPUs (AMD EPYC).", "Together these used 20 vCPU-hours."]}}